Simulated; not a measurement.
{"formula": "Sc2InSe", "space_group": "R3m", "property": "Bader charges", "method": {"name": "r²SCAN, with Bader's analysis of the density", "program": "our DFT code", "known_error": "In our tests on over 100 crystals, our DFT code's and VASP's mean charges of an element differed by 0.01 e in the median, and by about 0.3 e at most, in perchlorates, where our DFT code's match a calculation with all the electrons."}, "notes": ["Sites are numbered by element in the order of the structure's list, and are given only where an element's atoms differ by 0.05 e or more.", "A Bader charge is not an oxidation state: in a salt it's usually smaller, and in an alloy it also counts how the atoms share the space.", "Our own script averages the atoms' charges, and gives any maximum of the density on a bond between two like atoms of a non-metal or metalloid to those atoms.", "Electrons between the atoms, as in an electride, count as an atom's unless the density has a maximum there."], "caution": "The crystal's structure or ground state is in some doubt; see the notes after the results.", "structure": {"cell": {"a": 3.644, "c": 23.542}, "sites": [["Sc", "3a", 0, 0, 0], ["Sc", "3a", 0, 0, 0.1936], ["In", "3a", 0, 0, 0.4298], ["Se", "3a", 0, 0, 0.598]], "relaxed_in": "r²SCAN", "starting_structure": "a calculated one from the Alexandria database"}, "values": {"mean_charges_e": {"Sc": 1.44, "In": -1.28, "Se": -1.6}, "charges_of_unlike_sites_e": {"Sc1": 1.48, "Sc2": 1.4}, "mean_basin_volumes_Å3": {"Sc": 13.2, "In": 36.0, "Se": 27.8}}, "ground_state": {"method": "r²SCAN", "program": "our DFT code", "energy_above_hull_meV_per_atom": 111, "magnetic_order": "ferromagnetic", "kind_of_order_is_decided_in_this_method": false}, "notes_on_the_results": {"notes": ["The remaining notes are on the crystal's structure and ground state.", "The magnetic order is undecided, since the lowest states are too close to rank with confidence. DFT often gives a metal weak moments that the real one lacks, so this one's may not be real."]}, "run_times": {"this_property": ["Our DFT code, r²SCAN single point with Bader charges (4 atoms, 2,700 k-points, spin-polarised): 42 s on 16 vCPUs (AMD EPYC)."]}}